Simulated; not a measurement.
{"formula": "Mo2O4(P2O7)", "space_group": "Pnma", "property": "point defect", "of": {"defect": "Nb on Mo's site", "site": ["Mo", "4c", 0.2498, 0.25, 0.4778]}, "method": {"name": "HSE06 supercell at one k-point, with the atoms held where r²SCAN left them after a search in PBEsol, and corrected for its size", "program": "VASP 6.6.1, with our DFT code for the band gap and the permittivities, and pydefect 0.10.1 for the correction"}, "notes": ["VASP then ran HSE06 on five of the defect's structures and on the perfect cell, with the atoms held. Those are the states that were stable in r²SCAN or might become so, with any other spin that lay lowest in PBEsol but that neither of the two could hold, and the hybrid hasn't tested any other charge. The valence-band top is the perfect cell's highest level, moved by r²SCAN's step from its k-point to the true top, and the gap of 4.2 eV is HSE06's by our DFT code.", "Where Nb has a partly filled d or f shell, its levels are less sure, since its structures and spins come from semilocal functionals, and a hybrid too can misplace such a shell.", "Only the nearest neighbours are listed, so longer bonds may be left out.", "In such a compound of Mo, HSE06's gap may be too wide as well as too narrow, and the levels' depths err with it.", "The remaining notes are on the crystal's structure and ground state.", "A real form can lie above another if it is made at high pressure or temperature. DFT can also misrank two forms, as r²SCAN puts rutile above anatase, and hcp Co above bcc.", "In a wide-gap oxide of Ti, V, Nb, Ta, Mo or W, the gap in r²SCAN is typically 0 to 15% below the measured edge of absorption, by our tests."], "caution": "Some of these results are doubtful; see the notes after them.", "structure": {"cell": {"a": 12.681, "b": 6.315, "c": 10.621}, "sites": [["Mo", "4c", -0.0005, 0.25, 0.2231], ["Mo", "4c", 0.2498, 0.25, 0.4778], ["P", "4c", 0.0306, 0.25, 0.6883], ["P", "4c", 0.3436, 0.25, 0.9861], ["O", "4c", 0.046, 0.25, 0.0758], ["O", "4c", 0.107, 0.25, 0.5806], ["O", "4c", 0.112, 0.25, 0.3145], ["O", "4c", 0.3299, 0.25, 0.6019], ["O", "4c", 0.3363, 0.25, 0.3516], ["O", "4c", 0.4101, 0.25, 0.1006], ["O", "4c", 0.414, 0.25, 0.8633], ["O", "8d", 0.037, 0.0547, 0.7719], ["O", "8d", 0.2265, 0.5558, 0.4703]], "relaxed_in": "r²SCAN", "starting_structure": "a measured one from the Crystallography Open Database"}, "values": {"host_band_gap_eV": 4.22, "stable_charges": null, "transition_levels": [{"charges": "+2/-1", "above_valence_band_eV": null, "below_conduction_band_eV": null}]}, "ground_state": {"method": "r²SCAN", "program": "our DFT code", "energy_above_hull_meV_per_atom": 17, "magnetic_order": "none"}, "notes_on_the_results": {"notes": ["Charges from +3 to −1 were calculated, in a supercell of 120 atoms whose images lie 12.4 Å apart. There, at one mean-value k-point, away from Γ, VASP relaxed 19 defect structures with PBEsol, and then, with r²SCAN, the best at each charge that the defect held. A relaxation stops, often at its first step in the second functional, once it is predicted to gain under 4 meV more in the first or 8 meV in the second, and that gain is counted. One that runs out of steps may have up to 50 meV left. The size correction (after Kumagai and Oba) uses a static permittivity of 5.9 to 10.5 by axis. Of two sites it is on the one that is lowest at a charge of −1, by 0.25 eV in PBEsol. Its other charges were started only there, and on another site its levels may differ.", "The study in r²SCAN has these doubts. The closed shell at a charge of +1 came out unstable beside a stable open one, from whose structure it wasn't started. So a lower form or spin of it may have been missed, and its energy and levels aren't settled. That charge may be the lowest in mid-gap, so the energy there isn't settled. The hybrid ran only on its structures, so a level beside a charge of +1 isn't settled here either.", "As the Fermi level rises through the gap, the defect's charge seems to go from +2 to −1. (+2/−1) isn't settled, and came out 1.75 eV above the valence-band top and 2.47 eV below the conduction-band bottom. It takes more than one electron at once (negative U), and there the charge +1 lies 0.13 eV higher and 0 lies 0.16 eV higher.", "Counting from the valence-band top, the study from r²SCAN's energies, in the same gap, has (+2/−1) at 1.72 eV. Not all of that study's levels are settled.", "At a charge of −1, it has 4 O at 1.73 to 2.04 Å, where Mo had 4 O at 1.66 to 1.96 Å. At a charge of +2, with one unpaired electron and 95% of the atoms' spin on two O, it has 5 O at 1.81 to 2.11 Å, where Mo had 5 O at 1.66 to 2.11 Å (of which 1 O is now 2.25 Å away), and lies 0.7 Å off the site, and 2 O atoms have moved 0.9 to 1.1 Å off their sites, and two O have formed a bond of 1.34 Å.", "At a charge of 0, HSE06 leaves a force of 1.5 eV/Å, net of any in the perfect cell, on an atom of a localised state that misses being stable by 0.16 eV, so that state might gain up to some tenths of an eV by relaxing.", "The remaining notes are on the crystal's structure and ground state.", "The crystal lies 17 meV per atom above another structure of this formula, one built by analogy with a form of W₂P₂O₁₁, in space group Pnma too but with its atoms arranged differently."], "on_the_method": {"known_error": "Only two deep acceptors' levels were checked, which were 0.06 and 0.13 eV deeper than measured."}}, "run_times": {"this_property": ["Our DFT code, r²SCAN single point (60 atoms, 12 k-points): 30 s on 4 vCPUs (AMD EPYC).", "Our DFT code, HSE06 single point with band energies (60 atoms, 12 k-points, bands at 2 k-points): 5.6 min on 32 vCPUs (AMD EPYC).", "Our DFT code, r²SCAN single point with band energies (60 atoms, 45 k-points, bands at 4 k-points): 19 s on 16 vCPUs (AMD EPYC).", "Our DFT code, r²SCAN DFPT Γ-point phonons, permittivity and Born charges with their ground state (60 atoms, 12 k-points, further k-points of its own for the field's response): 3.7 min on 16 vCPUs (AMD EPYC).", "pydefect, finite-size charge corrections, 24 runs: 2 to 3 s each on 4 vCPUs, summing to 63 s.", "Its runs, timed or not, include those on the perfect crystal, and the semilocal search for the defect's structures."]}}